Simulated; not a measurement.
{"formula": "InAl3As4", "space_group": "P-43m", "property": "a dopant's or impurity's charge states, levels and formation energy", "of": {"defect": "Zr on In's site"}, "series": ["Guests on In's site in InAl3As4 (P-43m)", "Zr on In's site in different crystals"], "results": {"r²SCAN": {"method": {"name": "r²SCAN supercell at one k-point, searched from several starting structures in PBEsol, corrected for its size, and set against HSE06's band edges, with the energies of the states that are stable or nearly so from a larger supercell of 96 atoms", "program": "VASP 6.6.1 for the supercells and the alignment of the band edges, and our DFT code for the host's permittivities, gap in HSE06 and competing phases, with our own scripts for the search, the relaxations and the size correction", "known_error": "As it's run here, against 33 measured levels of 4d and 5d metals on a site (21 in Si or Ge), this method was 0.18 eV off on average, or 14% of the gap (35% at worst), and mostly too high, where guessing mid-gap is 26% off. Any that it didn't find in the gap (5) count as at its edge. That passed our mark. As it's run here, 16 levels of single donors were 0.12 eV from measured ones on average, or 39% of their mean depth. It gave no value for 4 more, which may be the harder ones. The tests of the method as it's run here weren't blind: the calculation, and our rules for which values count, were refined after results on those cases had been seen, though nothing was fitted to them. With earlier builds and no larger supercell, a blind test missed our pass mark on 20 donors, whose depths were 0.15 eV from measured ones on average (75% of the mean depth). Formation energies were checked only for 8 interstitial 3d metals in Si, and were 0.43 eV (16%) from measured ones on average, and mostly too low.", "formation_energies": "They are VASP's, all lowered by 0.01 eV, which is our DFT code's difference from it on single points at a charge of +1, each with its own elements. That is because VASP's PAW files here are lighter."}, "values": {"host_band_gap_in_HSE06_eV": 2.15, "stable_charges": [1, 0], "further_charges_may_be_stable": true, "transition_levels": [{"charges": "+1/0", "rests_on": "the carrier's orbital in the distorted cell without it, which avoids self-interaction", "above_valence_band_eV": 1.42, "below_conduction_band_eV": 0.74, "kind": "electron localised at the defect"}], "formation_energy_with_fermi_level_at_valence_band_top_eV": {"+1": 1.06, "0": 2.47, "-1": 4.68, "-2": 7.32}, "formation_energy_with_fermi_level_in_mid_gap_eV": 2.13, "growth_for_these_energies": {"favours_the_defect": "most", "chemical_potentials_from_elements_at_0_K_eV": {"Zr": -1.89, "In": 0.0}, "in_equilibrium_with": ["the phases into which the crystal would decompose, in its place", "solid InAs from the Materials Project", "solid ZrAs from the Materials Project"]}, "unpaired_electrons": {"+1": 0, "0": 1}, "capture_of_a_carrier": {"charge_before": 0, "captures": "hole", "zero_phonon_line_eV": 1.41, "relaxation_energy_eV": 0.11, "mean_phonon_energy_meV": null, "huang_rhys_factor": null, "classical_barrier_to_nonradiative_capture_eV": null, "emission_peak_if_radiative_eV": 1.3, "emission_width_at_300_K_eV": 0.18}}, "bader_charges": {"method": "Bader's partition of r²SCAN's density in our DFT code, on VASP's structures and spins, in units of e. They are usually much smaller than formal charges.", "by_the_cell's_charge": {"+1": {"guest": 1.81, "atom_that_it_replaces": 0.83, "nearest_neighbours": [{"element": "As", "count": 4, "mean_charge": -1.87, "in_the_perfect_crystal": -1.78}]}}}, "second_code": {"method": "Our DFT code repeated the stable states in r²SCAN as single points on VASP's structures and spins, with its own PAW files and its own energies of the elements. It then searched each for a lower electronic state, with the spin free and the atoms held. The structures, the band edges, any change in a larger supercell and any hydrogen-like estimate are taken from the first calculation, so those aren't checked. For a localised carrier only the closed shell at its structure was repeated, since its energy is taken from that.", "levels_above_valence_band": {"(+1/0)": {"VASP_eV": 1.42, "dft_eV": 1.42, "difference_as_percent_of_the_gap": 0.1}}, "formation_energy_from_the_elements_in_mid_gap": {"VASP_eV": 0.25, "dft_eV": 0.24, "difference_as_percent": -4.4}, "search_by_charge": {"+1": "It found no state more than 0.05 eV lower."}}}, "HSE06": {"method": {"name": "HSE06 supercell at one k-point, with the atoms relaxed from where r²SCAN left them after a search in PBEsol, and corrected for its size, with r²SCAN's changes of energy in a larger supercell of 96 atoms", "program": "Our DFT code, after the semilocal runs in VASP 6.6.1, with our own scripts for the search, the relaxations and the size correction", "known_error": "As it's run here, against 33 measured levels of 4d and 5d metals on a site (21 in Si or Ge), this method was 0.12 eV off on average, or 10% of the gap (32% at worst), and mostly too high, where guessing mid-gap is 26% off. Any that it didn't find in the gap (6) count as at its edge. That passed our mark. As it's run here, 19 levels of single donors were 0.10 eV from measured ones on average, or 32% of their mean depth. It gave no value for 1 more, which may be the harder ones. The tests of the method as it's run here weren't blind: the calculation, and our rules for which values count, were refined after results on those cases had been seen, though nothing was fitted to them. With an earlier build of VASP, no larger supercell and the atoms held, a blind test missed our pass mark on 20 donors, whose depths were 0.13 eV from measured ones on average (59% of the mean depth)."}, "values": {"host_band_gap_eV": 2.15, "stable_charges": [1, 0], "further_charges_may_be_stable": true, "transition_levels": [{"charges": "+1/0", "above_valence_band_eV": 1.39, "below_conduction_band_eV": 0.76}], "capture_of_a_carrier": {"charge_before": 0, "captures": "hole", "zero_phonon_line_eV": 1.39, "relaxation_energy_eV": 0.13, "mean_phonon_energy_meV": null, "huang_rhys_factor": null, "classical_barrier_to_nonradiative_capture_eV": null, "emission_peak_if_radiative_eV": 1.26, "emission_width_at_300_K_eV": 0.19}}}, "DD-RSH-CAM": {"method": {"name": "DD-RSH-CAM supercell at one k-point, with the atoms relaxed from where r²SCAN left them after a search in PBEsol, and corrected for its size, with r²SCAN's changes of energy in a larger supercell of 96 atoms", "program": "Our DFT code, after the semilocal runs in VASP 6.6.1, with our own scripts for the search, the relaxations and the size correction", "known_error": "As it's run here, against 31 measured levels of 4d and 5d metals on a site (21 in Si or Ge), this method was 0.17 eV off on average, or 13% of the gap (32% at worst), and mostly too high, where guessing mid-gap is 25% off. Any that it didn't find in the gap (6) count as at its edge. That passed our mark. It gave no value for 2 more. As it's run here, 20 levels of single donors were 0.15 eV from measured ones on average, or 50% of their mean depth, and mostly too deep. The tests of the method as it's run here weren't blind: the calculation, and our rules for which values count, were refined after results on those cases had been seen, though nothing was fitted to them. With an earlier build of VASP, no larger supercell and the atoms held, a blind test missed our pass mark on 17 donors, whose depths were 0.19 eV from measured ones on average (79% of the mean depth)."}, "values": {"host_band_gap_eV": 2.26, "stable_charges": [1, 0, -1], "further_charges_may_be_stable": true, "transition_levels": [{"charges": "+1/0", "above_valence_band_eV": 1.45, "below_conduction_band_eV": 0.8}, {"charges": "0/-1", "above_valence_band_eV": 2.2, "below_conduction_band_eV": 0.06}], "capture_of_a_carrier": {"charge_before": 0, "captures": "hole", "zero_phonon_line_eV": 1.45, "relaxation_energy_eV": 0.12, "mean_phonon_energy_meV": null, "huang_rhys_factor": null, "classical_barrier_to_nonradiative_capture_eV": null, "emission_peak_if_radiative_eV": 1.34, "emission_width_at_300_K_eV": 0.18}}}}, "agreement": "The functionals r²SCAN, HSE06 and DD-RSH-CAM agree that this defect can turn positive (a donor level), but not on whether it can also turn negative (an acceptor level): in r²SCAN and HSE06 it is stable at a charge of +1 and 0; in DD-RSH-CAM at +1, 0 and −1. A level counts here however deep it is, and needn't dope the crystal. Further charges may be stable in each. The one level that can be compared is (+1/0): r²SCAN, HSE06 and DD-RSH-CAM put it 66%, 65% and 64% of the way up their gaps, and differ by 2% of the gap. These results aren't independent: the hybrids start from r²SCAN's structures and spins, or from each other's, and try no other charge, and r²SCAN takes HSE06's band edges.", "formation_energy_from_the_elements_in_mid_gap": {"about": "The guest comes from its element at 0 K, and any atom that it replaces returns to its own, so no compound limits their chemical potentials. The Fermi level is in the middle of HSE06's gap, and each method has its own lowest charge there. The elements have r²SCAN's structures and magnetic orders in each method, but for weak moments and moves worth under 0.05 eV, and any change that r²SCAN found in a larger supercell is added in each. Unless it's noted otherwise, the r²SCAN and rev-vdW-DF2 values are VASP's, shifted by our DFT code's difference from it on single points in r²SCAN. The HSE06 value comes from the same code and supercells as its levels, with no dispersion forces. The rev-vdW-DF2 value comes from single points in VASP on r²SCAN's structures and spins, at each charge within 0.5 eV of the lowest in r²SCAN. HSE06's and rev-vdW-DF2's formation energies haven't been checked against measurements. HSE06's value rests on elemental Zr, and a hybrid is poorly suited to a metal with partly filled d bands.", "r²SCAN": {"program": "VASP, shifted towards our DFT code", "charge": 1, "energy_eV": 0.24}, "HSE06": {"program": "our DFT code", "charge": 1, "energy_eV": 0.3, "by_charge_with_fermi_level_at_valence_band_top_eV": {"+1": -0.77, "0": 0.62}}, "rev-vdW-DF2": {"program": "VASP, shifted towards our DFT code", "charge": 1, "energy_eV": 0.34}, "agreement": {"on_the_sign": "they agree", "spread_eV": 0.1, "spread_as_percent_of_the_mean_size": 34}}, "explaining_quantities": {"about": "These are for the first supercell, and the charges that came out stable, except those whose energy is only an estimate. Each functional relaxes from the last one's structure, and stops once it's predicted to gain under 8 meV more (16 in r²SCAN, after its first step), so distances may be a few hundredths of an Å off its own minimum, or still the last one's. One k-point can split bonds that should be equal, by as much as 6% for a soft centre in a narrow gap, and so a splitting of that size doesn't show a real distortion. A guest's move off its site may be false too. Orbitals are Kohn–Sham ones at the supercell's one k-point, which misses the band edges, and count from that functional's own valence-band top with no correction for the cell's charge, so they aren't transition levels. The nearest atoms needn't all be bonded.", "host_band_edges_on_r²SCAN's_structure_with_the_mean_potentials_aligned": {"r²SCAN": {"valence_band_top_eV": 0.0, "conduction_band_bottom_eV": 1.87}, "HSE06": {"valence_band_top_eV": -0.21, "conduction_band_bottom_eV": 1.94}}, "host_static_permittivity_in_r²SCAN_principal_values": [11.2, 11.2, 11.2], "r²SCAN": {"moments_and_shares": "within VASP's atomic spheres", "nearest_atoms_of_the_replaced_atom_Å": {"As": [2.61, 2.61, 2.61, 2.61]}, "by_charge": {"+1": {"nearest_atoms_Å": {"As": [2.61, 2.61, 2.61, 2.62]}, "guest_off_its_site_Å": 0.01, "largest_move_of_a_host_atom_Å": 0.04, "the_cell's_moment_μB": 0, "highest_filled_orbital": {"eV": -0.53, "percent_on_the_guest": 1}, "lowest_empty_orbital": {"eV": 1.49, "percent_on_the_guest": 78}}, "0": {"nearest_atoms_Å": {"As": [2.62, 2.62, 2.62, 2.62]}, "guest_off_its_site_Å": 0.01, "largest_move_of_a_host_atom_Å": 0.04, "percent_of_the_trapped_carrier_on_the_guest": 80}}}, "HSE06": {"moments_and_shares": "Hirshfeld's and Voronoi's, in our DFT code", "nearest_atoms_of_the_replaced_atom_Å": {"As": [2.6, 2.6, 2.6, 2.6]}, "by_charge": {"+1": {"nearest_atoms_Å": {"As": [2.59, 2.59, 2.59, 2.6]}, "guest_off_its_site_Å": 0.02, "largest_move_of_a_host_atom_Å": 0.04, "the_cell's_moment_μB": 0, "highest_filled_orbital": {"eV": -0.58, "percent_on_the_guest": 1}, "lowest_empty_orbital": {"eV": 1.93, "percent_on_the_guest": 54}}, "0": {"nearest_atoms_Å": {"As": [2.62, 2.62, 2.62, 2.62]}, "guest_off_its_site_Å": 0.02, "largest_move_of_a_host_atom_Å": 0.04, "the_cell's_moment_μB": 1, "moment_on_the_guest_μB": 0.71, "highest_filled_orbital": {"eV": 1.17, "percent_on_the_guest": 60}, "lowest_empty_orbital": {"eV": 2.36, "percent_on_the_guest": 40}}}}, "DD-RSH-CAM": {"moments_and_shares": "Hirshfeld's and Voronoi's, in our DFT code", "nearest_atoms_of_the_replaced_atom_Å": {"As": [2.61, 2.61, 2.61, 2.61]}, "by_charge": {"+1": {"nearest_atoms_Å": {"As": [2.58, 2.58, 2.59, 2.59]}, "guest_off_its_site_Å": 0.02, "largest_move_of_a_host_atom_Å": 0.04, "the_cell's_moment_μB": 0, "highest_filled_orbital": {"eV": -0.57, "percent_on_the_guest": 1}, "lowest_empty_orbital": {"eV": 2.06, "percent_on_the_guest": 52}}, "0": {"no_atom_moved_in_this_functional": true, "nearest_atoms_Å": {"As": [2.62, 2.62, 2.62, 2.62]}, "guest_off_its_site_Å": 0.01, "largest_move_of_a_host_atom_Å": 0.04, "the_cell's_moment_μB": 1, "moment_on_the_guest_μB": 0.71, "highest_filled_orbital": {"eV": 1.14, "percent_on_the_guest": 60}, "lowest_empty_orbital": {"eV": 2.46, "percent_on_the_guest": 37}}, "-1": {"nearest_atoms_Å": {"As": [2.62, 2.62, 2.62, 2.62]}, "guest_off_its_site_Å": 0.02, "largest_move_of_a_host_atom_Å": 0.04, "the_cell's_moment_μB": 2, "moment_on_the_guest_μB": 1.25, "highest_filled_orbital": {"eV": 1.74, "percent_on_the_guest": 55}, "lowest_empty_orbital": {"eV": 2.65, "percent_on_the_guest": 8}}}}}, "structure": {"host": {"relaxed_in": "r²SCAN", "relaxed_by": "our DFT code", "cell": {"a": 5.781}, "sites": [["In", "1a", 0, 0, 0], ["Al", "3c", 0, 0.5, 0.5], ["As", "4e", 0.2605, 0.2605, 0.2605]], "starting_structure": "an ordered model of a disordered alloy, made by putting other elements into a structure from the Materials Project or the Crystallography Open Database and relaxing it with the learned potential PET-OMat"}, "defect_in_r²SCAN": {"supercell_vectors_Å": [[-5.781, -5.781, 5.781], [-5.781, 5.781, 5.781], [-5.781, 0.0, -11.561]], "the_16_nearest_atoms_from_the_guest_by_charge_Å": {"+1": [["As", -1.5, -1.52, 1.5], ["As", -1.51, 1.5, -1.52], ["As", 1.52, 1.5, 1.51], ["As", 1.5, -1.52, -1.51], ["Al", -0.01, 2.9, 2.91], ["Al", -2.9, 0.01, 2.9], ["Al", -2.91, 2.9, 0.01], ["Al", 0.04, -2.91, 2.9], ["Al", -2.9, -2.92, -0.03], ["Al", 0.02, 2.9, -2.92], ["Al", 2.91, -2.91, 0.02], ["Al", 2.92, -0.03, 2.9], ["Al", 2.92, 2.9, -0.03], ["Al", -0.03, -2.91, -2.91], ["Al", -2.91, -0.03, -2.92], ["Al", 2.91, 0.02, -2.92]], "0": [["As", 1.52, 1.53, 1.48], ["As", -1.51, 1.52, -1.5], ["As", -1.51, -1.54, 1.49], ["As", 1.51, -1.54, -1.5], ["Al", -2.88, -0.01, 2.88], ["Al", 2.9, 0.0, 2.87], ["Al", -2.89, 0.0, -2.89], ["Al", 2.89, -0.01, -2.89], ["Al", 0.01, 2.9, 2.88], ["Al", 0.0, 2.89, -2.9], ["Al", 0.01, -2.91, 2.89], ["Al", 0.0, -2.91, -2.9], ["Al", -2.91, 2.91, 0.0], ["Al", -2.9, -2.93, 0.0], ["Al", 2.92, 2.91, -0.01], ["Al", 2.91, -2.92, -0.01]]}}}, "notes": {"on all the methods": ["Charges from +1 to −3 were calculated, in a supercell of 48 atoms whose images lie 10.0 Å apart. There, at one mean-value k-point, away from Γ, VASP relaxed 40 defect structures with PBEsol, and then, with r²SCAN, the best at each charge that the defect held. A relaxation stops, often at its first step in the second functional, once it is predicted to gain under 4 meV more in the first or 8 meV in the second (16 after its first step), and that gain is counted. One that runs out of steps may have up to 50 meV left. The size correction (after Kumagai and Oba) uses a static permittivity of 11.2. Of the structures in PBEsol, 12 began from random distortions, at charges of +1, 0 and −1. Where PBEsol left other forms near the best there, the lowest few were relaxed in r²SCAN too. Last, five in PBEsol began from the best structure of a nearby charge. That stage found no clearly lower state that is counted.", "Only the nearest neighbours are listed, so longer bonds may be left out.", "Every value leaves out spin–orbit coupling, which in r²SCAN narrows the host's gap by 0.10 eV (5%).", "The host was relaxed with its symmetry kept. On a coarser k-mesh that both codes took, VASP's gap with the supercell's PAW files differs from our DFT code's in HSE06 by +0.001 eV (+0.0%), and in DD-RSH-CAM by +0.015 eV (+0.7%).", "DD-RSH-CAM's share of exact exchange comes from the electronic permittivity in r²SCAN, and wasn't made self-consistent. Fitted to the screening in the random-phase approximation on r²SCAN's bands, its inverse range is 1.19 Å⁻¹.", "The search can still miss a lower structure. In 91 settled defects of a random sample, twelve further random starting structures at each charge that they held lowered the least energy at some Fermi level by over 0.1 eV in 11, in r²SCAN's first supercell. The median of those falls was 0.4 eV (17% of the gap), and the largest 1.9 eV. Counting unstable charges too, 27 of 424 states fell by over 0.1 eV. This record's values include no such further random structures.", "To scale any error here, 0.1 eV is 4.6% of this crystal's gap in HSE06. The tests and other runs of ours that the methods' notes cite mostly used earlier builds of the programs."], "on r²SCAN": ["Aligned by the mean electrostatic potential, HSE06's valence-band top lies 0.21 eV below r²SCAN's, and its conduction-band bottom 0.07 eV above r²SCAN's, whose gap is 1.87 eV with the supercell's settings. Unless it is said below, a deep level stays put while those edges move, so its depth changes by that edge's shift.", "With r²SCAN, VASP also relaxed the states that are stable or nearly so in a larger supercell, of 96 atoms whose images lie 14.2 Å apart, and corrected them likewise. That changed their energies by −0.03 eV at +1, 0.00 eV at 0, −0.03 eV at 0 with the electron trapped and −0.07 eV at −1. The results include those changes, while the structures and the relaxation that follows a capture are the first cell's. Any other charge takes the change of the nearest one that was repeated without a trapped carrier. Counting from the valence-band top, the first cell alone gave (+1/0) at 1.42 eV.", "At the level (+1/0) the electron is localised on a single Zr (one with 4 As neighbours). Its energy is taken from the orbital that it fills, in the distorted cell with that orbital empty, since r²SCAN would spread it out, and moves with the conduction-band bottom from r²SCAN to HSE06. It isn't known whether the defect can turn negative, since no starting structure put a second electron into the first one's distortion.", "At a charge of +1, it has 4 As at 2.61 Å, where In had 4 As at 2.61 Å. At a charge of 0 the defect has the localised electron. 80% of its orbital is on one Zr. The Zr's 4 bonds to As, of 2.61 Å, hardly change.", "These energies put the crystal 11 meV per atom above its competing phases of other formulas, which is within the functional's error, so it is taken as level with them, which narrows the chemical potentials' range or fixes them.", "At a charge of 0 the defect can capture a hole from the valence-band top, which frees 1.41 eV. The atoms then move, by 1.2 amu^½ Å in mass-weighted distance, and give 0.11 eV to phonons, so the emission peaks at 1.30 eV. Of that relaxation, 0.05 eV is the correction for the cell's size, mostly for the ions' polarisation beyond it. The motion and its forces are only those within the cell. They relax too little within the cell for the phonons' energy to be told from noise, but by a classical estimate the band is 0.18 eV wide at half its height at 300 K. As it came, that energy is 37 meV, for a Huang–Rhys factor of 2.9, which is only for information. The two states' parabolas cross 3.9 eV up, which is the classical barrier to capture without light. Any error in HSE06's gap passes into these energies. This isn't the light of a transition within Zr's own d or f shells, which wasn't calculated. With so little relaxation the barrier can't be told from noise either. In our tests of an earlier version of this method in GaN, emission peaks were 0.15 to 0.9 eV too low, or 4 to 26% of its gap.", "Where Zr has a partly filled d or f shell, its levels are less sure, since r²SCAN misplaces such a shell.", "With the Fermi level at the valence-band top, the formation energy is 10.06 eV at a charge of −3. By these runs that charge is never stable, and in a larger cell the defect may not keep it.", "The chemical potentials rest on energies at 0 K in r²SCAN, by our DFT code, of the elements, the host and any competing phases, each relaxed within its symmetry and searched for lower magnetic states in small cells. Those phases were picked from lists of known and predicted crystals by earlier calculations and learned potentials' estimates, so one may have been missed. Unmeasured cells that seem to be only the host with a little of the guest weren't counted.", "The formation energy depends only on the difference between the two chemical potentials, and other pairs may give the same."], "on HSE06": ["Our DFT code then relaxed the perfect cell and six of the defect's structures in HSE06, on the same lattice. The perfect cell's atoms moved by up to 0.01 Å, which gained 0.00 eV, and the defect's structures were given the same moves beforehand. The valence-band top and the gap of 2.15 eV are HSE06's by our DFT code for the crystal's own cell, whose atoms were relaxed likewise, but on a k-mesh and with its symmetry kept. That hardly changed the gap.", "At each structure's end our DFT code searched for a lower electronic state, with the net spin free. The atoms were held in that search, so it can miss a state that is lower only once they have moved. For the states that count it found none more than 0.03 eV lower.", "With r²SCAN, VASP also relaxed the states that are stable or nearly so in a larger supercell, of 96 atoms whose images lie 14.2 Å apart, and corrected them likewise. That changed their energies by −0.03 eV at +1, −0.03 eV at 0 and −0.07 eV at −1. HSE06 wasn't run in that cell, and its energies at those charges are given the same changes. Any other charge takes the change of the nearest one that was repeated without a trapped carrier. Where its own electron is spread and not trapped, that state takes the change of the one without it.", "As the Fermi level rises through the gap, the defect's charge goes from +1 to 0. (+1/0) lies 1.39 eV above the valence-band top and 0.76 eV below the conduction-band bottom. No negative state was found to be stable in the gap (but no starting structure put a second electron into the first one's distortion).", "Counting from the valence-band top, the study from r²SCAN's energies, in the same gap, has (+1/0) at 1.41 eV. That study's energy at a charge of 0 isn't plain r²SCAN's, whose self-interaction tends to spread a carrier. The trapped electron's energy is taken from its orbital, as calculated in the same structure without that carrier.", "At a charge of +1, it has 4 As at 2.59 Å, where In had 4 As at 2.60 Å. At a charge of 0, with one unpaired electron and 71% of the atoms' spin on one Zr, it has 4 As at 2.62 Å, where In had 4 As at 2.60 Å.", "The defect's own relaxation in HSE06 gained 0.01 eV at +1, 0.01 eV at 0, 0.01 eV at −1, 0.02 eV at −2 and 0.01 eV at −3. With self-interaction taken out, the study in r²SCAN traps an electron 0.74 eV from the conduction-band bottom, at a charge of 0. Methods can differ by half an eV or more on such a carrier, even on one structure.", "At a charge of 0 the defect can capture a hole from the valence-band top, which frees 1.39 eV. The atoms then move, by 1.3 amu^½ Å in mass-weighted distance, and give 0.13 eV to phonons, so the emission peaks at 1.26 eV. Of that relaxation, 0.05 eV is the correction for the cell's size, mostly for the ions' polarisation beyond it. The motion and its forces are only those within the cell. They relax too little within the cell for the phonons' energy to be told from noise, but by a classical estimate the band is 0.19 eV wide at half its height at 300 K. As it came, that energy is 37 meV, for a Huang–Rhys factor of 3.5, which is only for information. The two states' parabolas cross 3.1 eV up, which is the classical barrier to capture without light. Any error in HSE06's gap passes into these energies. This isn't the light of a transition within Zr's own d or f shells, which wasn't calculated. With so little relaxation the barrier can't be told from noise either. This hybrid's light, as it's calculated here, wasn't checked against measurement.", "Where Zr has a partly filled d or f shell, its levels are less sure, since its starting structures and spins come from semilocal functionals, and a hybrid too can misplace such a shell."], "on DD-RSH-CAM": ["Our DFT code then relaxed the perfect cell and six of the defect's structures in DD-RSH-CAM, on the same lattice. The perfect cell's atoms hardly moved. The valence-band top and the gap of 2.26 eV are DD-RSH-CAM's by our DFT code for the crystal's own cell, whose atoms were relaxed likewise, but on a k-mesh and with its symmetry kept. That hardly changed the gap. DD-RSH-CAM's share of exact exchange falls from 100% at short range to 11% at long range, which is the inverse of the crystal's electronic permittivity, and is half way between at 0.4 Å.", "At each structure's end our DFT code searched for a lower electronic state, with the net spin free. The atoms were held in that search, so it can miss a state that is lower only once they have moved. For the states that count it found none more than 0.03 eV lower.", "With r²SCAN, VASP also relaxed the states that are stable or nearly so in a larger supercell, of 96 atoms whose images lie 14.2 Å apart, and corrected them likewise. That changed their energies by −0.03 eV at +1, −0.03 eV at 0 and −0.07 eV at −1. DD-RSH-CAM wasn't run in that cell, and its energies at those charges are given the same changes. Any other charge takes the change of the nearest one that was repeated without a trapped carrier. Where its own electron is spread and not trapped, that state takes the change of the one without it.", "As the Fermi level rises through the gap, the defect's charge goes from +1 to 0, then −1. (+1/0) lies 1.45 eV above the valence-band top and 0.80 eV below the conduction-band bottom. (0/−1) lies 2.20 eV above the valence-band top and 0.06 eV below the conduction-band bottom.", "Counting from the valence-band top, the study from r²SCAN's energies, in HSE06's gap of 2.2 eV, has (+1/0) at 1.41 eV. That puts (+1/0) 0.74 eV below HSE06's conduction-band bottom. That study's energy at a charge of 0 isn't plain r²SCAN's, whose self-interaction tends to spread a carrier. The trapped electron's energy is taken from its orbital, as calculated in the same structure without that carrier.", "At a charge of +1, it has 4 As at 2.58 Å, where In had 4 As at 2.61 Å. At a charge of 0, with one unpaired electron and 71% of the atoms' spin on one Zr, it has 4 As at 2.62 Å, where In had 4 As at 2.61 Å. At a charge of −1, with two unpaired electrons and 62% of the atoms' spin on one Zr, it has 4 As at 2.62 Å, where In had 4 As at 2.61 Å.", "The defect's own relaxation in DD-RSH-CAM gained 0.01 eV at +1, 0.00 eV at 0, 0.01 eV at −1, 0.02 eV at −2 and 0.01 eV at −3. With self-interaction taken out, the study in r²SCAN traps an electron 0.74 eV from the conduction-band bottom, at a charge of 0. Methods can differ by half an eV or more on such a carrier, even on one structure.", "At a charge of 0 the defect can capture a hole from the valence-band top, which frees 1.45 eV. The atoms then move, by 1.3 amu^½ Å in mass-weighted distance, and give 0.12 eV to phonons, so the emission peaks at 1.34 eV. Of that relaxation, 0.05 eV is the correction for the cell's size, mostly for the ions' polarisation beyond it. The motion and its forces are only those within the cell. They relax too little within the cell for the phonons' energy to be told from noise, but by a classical estimate the band is 0.18 eV wide at half its height at 300 K. As it came, that energy is 37 meV, for a Huang–Rhys factor of 3.1, which is only for information. The two states' parabolas cross 3.8 eV up, which is the classical barrier to capture without light. Any error in DD-RSH-CAM's gap passes into these energies. This isn't the light of a transition within Zr's own d or f shells, which wasn't calculated. With so little relaxation the barrier can't be told from noise either. This hybrid's light, as it's calculated here, wasn't checked against measurement.", "Where Zr has a partly filled d or f shell, its levels are less sure, since its starting structures and spins come from semilocal functionals, and a hybrid too can misplace such a shell.", "No starting structure put a second electron into the first one's distortion, so a state with two may lie lower than any here, which would deepen its level or add one.", "The level (0/−1) lies so near the conduction-band bottom that the charge −1 may not be stable."]}, "run_times": ["HSE06 single point, with a search for lower states, in our DFT code, 2 runs (48 atoms): 121 to 124 s each on 8 vCPUs (AMD EPYC, Intel Xeon).", "HSE06 relaxation, with a search for lower states, in our DFT code, 7 runs (48 atoms): 80 to 1,109 s each on 8 vCPUs (AMD EPYC, Intel Xeon).", "HSE06 band edges of the host in our DFT code, 2 runs (8 atoms): 7 to 12 s each on 16 vCPUs (AMD EPYC).", "HSE06 relaxation of the host's own cell in our DFT code (8 atoms): 13 s on 8 vCPUs (AMD EPYC).", "DD-RSH-CAM single point, with a search for lower states, in our DFT code, 2 runs (48 atoms): 121 to 170 s each on 8 vCPUs (AMD EPYC, Intel Xeon).", "DD-RSH-CAM relaxation, with a search for lower states, in our DFT code, 7 runs (48 atoms): 56 to 1,278 s each on 8 vCPUs (AMD EPYC, Intel Xeon).", "DD-RSH-CAM band edges of the host in our DFT code, 2 runs (8 atoms): 8 to 15 s each on 16 vCPUs (AMD EPYC).", "DD-RSH-CAM relaxation of the host's own cell in our DFT code (8 atoms): 19 s on 8 vCPUs (AMD EPYC).", "HSE06 single point of a reference in our DFT code, 2 runs (1 to 2 atoms): 15 to 18 s each on 8 vCPUs (AMD EPYC).", "r²SCAN single point, with a search for lower states, in our DFT code, 3 runs (48 atoms): 37 to 45 s each on 8 vCPUs (AMD EPYC, Intel Xeon).", "r²SCAN single point of a reference in our DFT code, 2 runs (1 to 2 atoms): 3 to 11 s each on 8 vCPUs (AMD EPYC, Intel Xeon)."]}